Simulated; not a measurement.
{"formula": "C14H13N3", "space_group": "P-1", "property": "electric field gradients and quadrupole couplings", "method": {"name": "r²SCAN+rVV10", "program": "dft", "known_error": "In our tests on 74 crystals, 83 quadrupole couplings of various elements lay typically 10% from the measured ones, and within 25% four times in five, though small ones can be far off."}, "notes": ["The gradients are for atoms at rest. Vzz is the tensor's principal value of largest size. A coupling is the size of eQVzz/h, for the isotope's tabulated quadrupole moment Q (Stone, IAEA, INDC(NDS)-0833, 2021). A site's number counts its element's sites in the structure's order.", "Our tests had no ²H, and no ¹⁴N in a molecule. Where water or a CH₃, NH₃ or NH₄ group turns, a measured coupling is an average, and can be far smaller.", "The remaining notes are on the crystal's structure and ground state.", "In a crystal of molecules, the gap in r²SCAN+rVV10 was typically 35 to 45% narrower than by G₀W₀ in our tests."], "caution": "Some of these results are doubtful; see the notes after them.", "structure": {"cell": {"a": 7.765, "b": 7.9, "c": 9.149, "alpha": 89.04, "beta": 86.31, "gamma": 87.61}, "sites": [["C", "2i", 0.0037, 0.1548, 0.3195], ["C", "2i", 0.0029, 0.9199, 0.8286], ["C", "2i", 0.1269, 0.7806, 0.4362], ["C", "2i", 0.1399, 0.8473, 0.5791], ["C", "2i", 0.1513, 0.227, 0.3638], ["C", "2i", 0.1522, 0.2939, 0.5036], ["C", "2i", 0.1922, 0.5968, 0.1398], ["C", "2i", 0.2284, 0.5418, -0.0031], ["C", "2i", 0.2852, 0.7283, 0.1928], ["C", "2i", 0.2949, 0.915, 0.6184], ["C", "2i", 0.3082, 0.3752, 0.5527], ["C", "2i", 0.3545, 0.6155, 0.9051], ["C", "2i", 0.4135, 0.8016, 0.1003], ["C", "2i", 0.4469, 0.7454, 0.9585], ["H", "2i", 0.1198, 0.0921, 0.108], ["H", "2i", -0.0306, 0.9455, 0.1812], ["H", "2i", 0.0933, 0.539, 0.2095], ["H", "2i", 0.1056, 0.8577, 0.8888], ["H", "2i", 0.1564, 0.4387, 0.9576], ["H", "2i", 0.2658, 0.2317, 0.2902], ["H", "2i", 0.2778, 0.5095, 0.5727], ["H", "2i", 0.3457, 0.3177, 0.656], ["H", "2i", 0.359, 0.8683, 0.3613], ["H", "2i", 0.3828, 0.5706, 0.7947], ["H", "2i", 0.4164, 0.3631, 0.4712], ["H", "2i", 0.4539, 0.1955, 0.111], ["H", "2i", 0.4872, 0.9019, 0.1414], ["N", "2i", 0.0167, 0.2894, 0.6013], ["N", "2i", 0.2642, 0.7908, 0.3358], ["N", "2i", 0.4248, 0.968, 0.6487]], "relaxed_in": "r²SCAN+rVV10", "starting_structure": "a measured one from the Crystallography Open Database"}, "values": {"sites": {"C1": {"Vzz_1e21_V_per_m2": 3.98, "asymmetry": 0.25}, "C2": {"Vzz_1e21_V_per_m2": 1.03, "asymmetry": 0.18}, "C3": {"Vzz_1e21_V_per_m2": 2.06, "asymmetry": 0.8}, "C4": {"Vzz_1e21_V_per_m2": 1.51, "asymmetry": 0.34}, "C5": {"Vzz_1e21_V_per_m2": 1.71, "asymmetry": 0.24}, "C6": {"Vzz_1e21_V_per_m2": 3.65, "asymmetry": 0.49}, "C7": {"Vzz_1e21_V_per_m2": 2.46, "asymmetry": 0.41}, "C8": {"Vzz_1e21_V_per_m2": 3.03, "asymmetry": 0.15}, "C9": {"Vzz_1e21_V_per_m2": -3.14, "asymmetry": 0.07}, "C10": {"Vzz_1e21_V_per_m2": -3.67, "asymmetry": 0.04}, "C11": {"Vzz_1e21_V_per_m2": 0.65, "asymmetry": 0.49}, "C12": {"Vzz_1e21_V_per_m2": 2.47, "asymmetry": 0.2}, "C13": {"Vzz_1e21_V_per_m2": 2.28, "asymmetry": 0.33}, "C14": {"Vzz_1e21_V_per_m2": 3.02, "asymmetry": 0.18}, "H1": {"Vzz_1e21_V_per_m2": 2.82, "asymmetry": 0.05, "isotope": "2H", "quadrupole_coupling_size_MHz": 0.195, "highest_NQR_line_MHz": 0.148}, "H2": {"Vzz_1e21_V_per_m2": 2.71, "asymmetry": 0.03, "isotope": "2H", "quadrupole_coupling_size_MHz": 0.187, "highest_NQR_line_MHz": 0.142}, "H3": {"Vzz_1e21_V_per_m2": 2.91, "asymmetry": 0.07, "isotope": "2H", "quadrupole_coupling_size_MHz": 0.201, "highest_NQR_line_MHz": 0.154}, "H4": {"Vzz_1e21_V_per_m2": 2.73, "asymmetry": 0.04, "isotope": "2H", "quadrupole_coupling_size_MHz": 0.188, "highest_NQR_line_MHz": 0.143}, "H5": {"Vzz_1e21_V_per_m2": 2.86, "asymmetry": 0.06, "isotope": "2H", "quadrupole_coupling_size_MHz": 0.198, "highest_NQR_line_MHz": 0.151}, "H6": {"Vzz_1e21_V_per_m2": 2.93, "asymmetry": 0.1, "isotope": "2H", "quadrupole_coupling_size_MHz": 0.203, "highest_NQR_line_MHz": 0.157}, "H7": {"Vzz_1e21_V_per_m2": 2.79, "asymmetry": 0.03, "isotope": "2H", "quadrupole_coupling_size_MHz": 0.193, "highest_NQR_line_MHz": 0.146}, "H8": {"Vzz_1e21_V_per_m2": 2.78, "asymmetry": 0.03, "isotope": "2H", "quadrupole_coupling_size_MHz": 0.192, "highest_NQR_line_MHz": 0.145}, "H9": {"Vzz_1e21_V_per_m2": 3.21, "asymmetry": 0.23, "isotope": "2H", "quadrupole_coupling_size_MHz": 0.222, "highest_NQR_line_MHz": 0.179}, "H10": {"Vzz_1e21_V_per_m2": 2.95, "asymmetry": 0.07, "isotope": "2H", "quadrupole_coupling_size_MHz": 0.204, "highest_NQR_line_MHz": 0.157}, "H11": {"Vzz_1e21_V_per_m2": 2.84, "asymmetry": 0.04, "isotope": "2H", "quadrupole_coupling_size_MHz": 0.196, "highest_NQR_line_MHz": 0.149}, "H12": {"Vzz_1e21_V_per_m2": 2.95, "asymmetry": 0.06, "isotope": "2H", "quadrupole_coupling_size_MHz": 0.204, "highest_NQR_line_MHz": 0.156}, "H13": {"Vzz_1e21_V_per_m2": 2.82, "asymmetry": 0.08, "isotope": "2H", "quadrupole_coupling_size_MHz": 0.195, "highest_NQR_line_MHz": 0.15}, "N1": {"Vzz_1e21_V_per_m2": -8.56, "asymmetry": 0.14, "Vzz_axis": "at 61° to its shortest bond (to C)", "isotope": "14N", "quadrupole_coupling_size_MHz": 4.23, "highest_NQR_line_MHz": 3.33}, "N2": {"Vzz_1e21_V_per_m2": -8.17, "asymmetry": 0.32, "Vzz_axis": "at 87° to the line to its nearest atom, an H", "isotope": "14N", "quadrupole_coupling_size_MHz": 4.04, "highest_NQR_line_MHz": 3.34}, "N3": {"Vzz_1e21_V_per_m2": -7.31, "asymmetry": 0.33, "Vzz_axis": "towards a neighbouring C", "isotope": "14N", "quadrupole_coupling_size_MHz": 3.61, "highest_NQR_line_MHz": 3.01}}}, "ground_state": {"method": "r²SCAN+rVV10", "program": "dft", "energy_above_hull_meV_per_atom": 175, "magnetic_order": "none"}, "notes_on_the_results": {"notes": ["By Löwdin's projections, N1's p orbital along the axis of Vzz holds 1.60 electrons, and the two across it 1.18 each on average; N2's p orbital along the axis of Vzz holds 1.62 electrons, and the two across it 1.23 each on average; N3's p orbital along the axis of Vzz holds 1.48 electrons, and the two across it 1.13 each on average. These counts move charge from anions to cations, so they compare only between sites with like neighbours, and to about 0.03 electron. In our tests such counts followed large changes of a gradient, but not always those of about 10%.", "Where the asymmetry is near 1, Vzz's sign and axis say little.", "The remaining notes are on the crystal's structure and ground state.", "Its volume ends 7% smaller than in the measured structure from which it began. The calculation leaves out thermal and zero-point expansion."]}, "run_times": {"this_property": ["r²SCAN+rVV10 single point with electric field gradients (60 atoms, 72 k-points): 16 s on 16 vCPUs (AMD EPYC).", "r²SCAN+rVV10 single point (60 atoms, 72 k-points): 31 s on 16 vCPUs (AMD EPYC).", "Together these used 13 vCPU-minutes."]}}